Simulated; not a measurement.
{"formula": "BaSiS3", "space_group": "C2/c", "property": "band gap", "method": {"name": "HSE06, without phonons or spin–orbit coupling, but for the values that name the coupling", "program": "dft", "known_error": "In our tests on 150 semiconductors to which it gave 1 to 4 eV, HSE06 missed the measured gap by 0.3 eV on average, and was up to about 1 eV too narrow in ionic ones."}, "notes": ["HSE06's band edges were sought on its k-mesh, at points where the ground state's bands lie at or near their edges, and where its own levels pointed to a narrower gap. So a place that symmetry doesn't fix is usually taken from those bands, and is only rough.", "Coordinates of k are in the reciprocal axes of the conventional cell."], "values": {"band_gap_eV": 3.83, "gap_type": "indirect", "valence_top_at": "near k = (0.17, 0, 0.22)", "conduction_bottom_at": "zone-boundary point k = (1, 0, 0)", "least_direct_gap_eV": 3.93, "least_direct_gap_at": "zone-boundary point k = (1, 0, 0)", "band_gap_with_spin_orbit_eV": 3.83}, "structure": {"cell": {"a": 15.601, "b": 8.994, "c": 13.532, "beta": 112.8}, "sites": [["Ba", "4c", 0.25, 0.25, 0], ["Ba", "8f", 0.0798, 0.2405, 0.5003], ["Si", "4e", 0, 0.6681, 0.25], ["Si", "8f", 0.1236, 0.039, 0.2515], ["S", "4e", 0, 0.1526, 0.25], ["S", "8f", 0.0492, 0.4372, 0.8977], ["S", "8f", 0.1185, 0.2025, 0.7504], ["S", "8f", 0.1281, 0.0932, 0.1041], ["S", "8f", 0.226, 0.0935, 0.3983]], "relaxed_in": "r²SCAN+rVV10", "starting_structure": "a calculated one from the Alexandria database"}, "ground_state": {"method": "r²SCAN+rVV10", "program": "dft", "energy_above_hull_meV_per_atom": 60, "band_gap_eV": 3.14, "magnetic_order": "none"}, "notes_on_the_results": {"notes": ["Spin–orbit coupling doesn't change the gap in r²SCAN on this structure, and so is taken not to change HSE06's."]}, "run_times": {"this_property": ["HSE06 single point with band energies (30 atoms, 9 k-points, bands at 7 k-points): 57 s on 32 vCPUs (AMD EPYC).", "r²SCAN single point (30 atoms, 15 k-points): 14 s on 4 vCPUs (AMD EPYC).", "r²SCAN single point (30 atoms, 60 k-points): 15 s on 16 vCPUs (AMD EPYC).", "r²SCAN single point with band energies, 3 runs (30 atoms, 15 k-points): from 14 s (bands at 15 k-points) to 27 s (bands at 51 k-points) on 16 vCPUs (AMD EPYC), summing to 63 s.", "r²SCAN+SOC single point with band energies (30 atoms, 15 k-points, with a search for the band edges over many further k-points): 85 s on 16 vCPUs (Intel Xeon).", "Together these used 75 vCPU-minutes.", "Of these, the runs added for a study of the band edges with spin–orbit coupling (methods run: r²SCAN, r²SCAN+SOC) used 44 vCPU-minutes.", "A calculation may also rest on runs that weren't added for it."]}}